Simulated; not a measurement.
{"formula": "ScAuGe", "space_group": "P6_3mc", "property": "shifts of the vibrations at Γ with pressure", "method": {"name": "harmonic modes at Γ, from force constants by perturbation theory in r²SCAN, in cells with 2% less and more volume, with the shape and atoms relaxed", "program": "The DFT code, with our own scripts for the modes and their slopes", "known_error": "In our only test on a metal, Sb, the slope was nearly twice the measured one, while in 14 insulators without moments, half of 62 measured slopes, all under 10 cm⁻¹ per GPa, were met within 0.4."}, "notes": ["A Grüneisen parameter is −d ln ν/d ln V, and a slope is that times the frequency over the bulk modulus, both at zero pressure and 0 K.", "In our tests, two codes' Grüneisen parameters differed by up to 0.15 for lines above 170 cm⁻¹, and mostly by up to 0.4 for those from 90 to 150, and none under 90 was compared. For a line near 90 cm⁻¹ that pressure softens fast, they were −5.9 and −4.4.", "In our tests on 20 non-magnetic metals in r²SCAN, 1.5 times the k-points along each axis changed the highest line's Grüneisen parameter by 3% or less in 18, and by 10 and 14% in the other two.", "The k-points can move a metal's low modes far: in our tests a denser mesh raised one by half in one metal, and made a large imaginary one real in another.", "The values leave out spin–orbit coupling."], "caution": "Some of these results are doubtful; see the notes after them.", "structure": {"cell": {"a": 4.324, "c": 6.914}, "sites": [["Sc", "2a", 0, 0, 0], ["Au", "2b", "1/3", "2/3", 0.1949], ["Ge", "2b", "1/3", "2/3", 0.7979]], "relaxed_in": "r²SCAN", "starting_structure": "a measured one from the Crystallography Open Database"}, "values": {"highest_mode_slope_cm-1_per_GPa": 3.7, "highest_mode_gruneisen_parameter": 1.58, "least_gruneisen_parameter_of_modes_from_50_cm-1": 1.51, "modes": [{"frequency_cm-1": 70, "symmetry": "E2", "allowed_in": "Raman", "gruneisen_parameter": 2.5, "slope_cm-1_per_GPa": 1.6, "kinetic_energy_and_motion": "Au 86%"}, {"frequency_cm-1": 81, "symmetry": "B1", "allowed_in": "neither Raman nor infrared", "gruneisen_parameter": 1.9, "slope_cm-1_per_GPa": 1.4, "kinetic_energy_and_motion": "Au 98%"}, {"frequency_cm-1": 116, "symmetry": "A1", "allowed_in": "Raman and infrared", "gruneisen_parameter": 2.2, "slope_cm-1_per_GPa": 2.4, "kinetic_energy_and_motion": "Sc 49%, Au 34%, Ge 17%"}, {"frequency_cm-1": 158, "symmetry": "E2", "allowed_in": "Raman", "gruneisen_parameter": 2.1, "slope_cm-1_per_GPa": 3.1, "kinetic_energy_and_motion": "Sc 54%, Ge 45%"}, {"frequency_cm-1": 162, "symmetry": "A1", "allowed_in": "Raman and infrared", "gruneisen_parameter": 1.9, "slope_cm-1_per_GPa": 2.9, "kinetic_energy_and_motion": "Ge 60%, Sc 37%; stretches Au–Ge"}, {"frequency_cm-1": 165, "symmetry": "E1", "allowed_in": "Raman and infrared", "gruneisen_parameter": 2.2, "slope_cm-1_per_GPa": 3.4, "kinetic_energy_and_motion": "Au 37%, Sc 32%, Ge 31%; stretches Au–Ge"}, {"frequency_cm-1": 174, "symmetry": "B1", "allowed_in": "neither Raman nor infrared", "gruneisen_parameter": 1.51, "slope_cm-1_per_GPa": 2.4, "kinetic_energy_and_motion": "Ge 97%; stretches Au–Ge"}, {"frequency_cm-1": 218, "symmetry": "E2", "allowed_in": "Raman", "gruneisen_parameter": 1.92, "slope_cm-1_per_GPa": 3.8, "kinetic_energy_and_motion": "Ge 44%, Sc 43%; stretches Au–Ge"}, {"frequency_cm-1": 218, "symmetry": "E1", "allowed_in": "Raman and infrared", "gruneisen_parameter": 1.85, "slope_cm-1_per_GPa": 3.7, "kinetic_energy_and_motion": "Sc 53%, Ge 46%"}, {"frequency_cm-1": 255, "symmetry": "B1", "allowed_in": "neither Raman nor infrared", "gruneisen_parameter": 1.58, "slope_cm-1_per_GPa": 3.7, "kinetic_energy_and_motion": "Sc 99%"}], "bulk_modulus_GPa": 109, "percent_change_of_axes_for_1_percent_of_volume": {"a": 0.26, "c": 0.49}}, "ground_state": {"method": "r²SCAN", "program": "dft", "energy_above_hull_meV_per_atom": 0, "magnetic_order": "none"}, "notes_on_the_results": {"notes": ["If it's really a metal, free electrons largely hide the infrared lines.", "A separate calculation of its harmonic spectrum, by frozen waves, found no imaginary mode at its own wavevectors."]}, "run_times": {"this_property": ["r²SCAN relaxation in a fixed cell, 5 runs (6 atoms, 1,008 k-points): from 8 s (1 step) to 11 s (3 steps) on 16 vCPUs (AMD EPYC), summing to 48 s.", "r²SCAN DFPT Γ-point phonons with their ground state, 3 runs (6 atoms, 1,008 k-points): 3.0 to 3.3 min each on 16 vCPUs (AMD EPYC), summing to 9.3 min.", "Together these used 2.7 vCPU-hours."]}}